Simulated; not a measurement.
{"formula": "Gd2Mn3Sb4S12", "space_group": "P-1", "property": "Mössbauer parameters", "of": {"nucleus": "155Gd"}, "method": {"name": "r²SCAN", "program": "dft", "known_error": "In our tests its isomer shifts missed 17 measured ones by 0.02 mm/s on average, of a range of 0.7."}, "notes": ["The parameters are for atoms at rest. Velocities are for the γ ray of 86.5 keV. The coupling is eQVzz, for the ground level's tabulated quadrupole moment Q of +1270 mb (Stone, IAEA, INDC(NDS)-0833, 2021).", "The isomer shift is against a source in SmPd₃, from the density at the nucleus by a straight line that is fitted to the measured shifts of 17 sites. Thirteen of those sites are in closely related silicides, and none is in an oxide. In our tests on three metals, Vzz was 0.4 to 1.6 times the measured one.", "Spin–orbit coupling is left out, which can move the gradients at and beside Gd and Sb. In our tests it moved some heavy elements' by next to nothing, and Bi's in Bi₂Se₃ by over half.", "The gradients are those of the magnetic state, whose order, uneven filling of the orbitals or slight distortion can give a site a gradient or an asymmetry that the structure's symmetry forbids.", "The remaining notes are on the crystal's structure and ground state.", "A non-collinear magnetic order, of which none was calculated, may be lower.", "r²SCAN can choose the wrong magnetic order, or give one to a crystal that really has none."], "caution": "The crystal's structure or ground state is in some doubt; see the notes after the results.", "structure": {"cell": {"a": 3.862, "b": 10.185, "c": 12.117, "alpha": 93.62, "beta": 98.57, "gamma": 100.64}, "sites": [["Gd", "2i", 0.1138, 0.3468, 0.8625], ["Mn", "1a", 0, 0, 0], ["Mn", "2i", 0.2226, 0.9935, 0.3819], ["Sb", "2i", 0.2822, 0.7343, 0.8205], ["Sb", "2i", 0.4873, 0.3355, 0.5529], ["S", "2i", 0.0819, 0.4714, 0.6542], ["S", "2i", 0.1379, 0.0859, 0.1962], ["S", "2i", 0.1863, 0.8616, 0.544], ["S", "2i", 0.2685, 0.4446, 0.1008], ["S", "2i", 0.4173, 0.8174, 0.0249], ["S", "2i", 0.479, 0.198, 0.7136]], "relaxed_in": "r²SCAN", "starting_structure": "a measured one from the Crystallography Open Database"}, "values": {"sites": {"Gd": {"isomer_shift_mm_per_s": 0.6, "quadrupole_coupling_mm_per_s": -2.48, "Vzz_1e21_V_per_m2": -5.64, "asymmetry": 0.57, "Vzz_axis": "at 76° to its shortest bond (to S)"}}}, "ground_state": {"method": "r²SCAN", "program": "dft", "energy_above_hull_meV_per_atom": 14, "magnetic_order": "antiferromagnetic"}, "notes_on_the_results": {"notes": ["No hyperfine field is given, since in our tests at Eu and Gd its contact part was 3 to 8 times the whole measured field.", "The remaining notes are on the crystal's structure and ground state.", "The crystal's relaxation began in space group C2/m with 21 atoms in the primitive cell, and didn't keep that symmetry.", "Without a U, the gap in r²SCAN of a compound with moments on an open d shell can be several times too narrow."]}, "run_times": {"this_property": ["r²SCAN single point with electric field gradients (42 atoms, 48 k-points, spin-polarised): 1.7 min on 16 vCPUs (AMD EPYC)."]}}